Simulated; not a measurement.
{"material": "rutile TiO₂ with 1 N for O and 1 interstitial H in 16 formula units, in the lowest arrangement found, stress-free", "wanted": "its energy against competing phases", "series": ["rutile TiO₂ with 1 N for O in 16 formula units, made neutral, in the lowest arrangement found, stress-free: what makes it neutral changes", "rutile TiO₂ with n times 1 N for O and 1 interstitial H, in the lowest arrangement found, stress-free: the share changes"], "method": "Plane-wave PAW DFT in VASP 6.6.1 (a patched build, r10), at 0 K and without spin, in a neutral periodic cell, Ti₁₆HO₃₁N. It has a cutoff of 600 eV, mostly the GW potentials, a correction for Pulay stress, and 8 k-points, moved a quarter of a step off Γ. The learned potential PET-MAD relaxed all 20 distinct arrangements of the added and missing atoms. It then searched for distortions from 194 shaken starts, and PBEsol relaxed its lowest minimum. The arrangements had two searches, of which the second and longer favoured symmetric ones, and replaced the first only if PBEsol put it 3 meV per formula unit lower. Each functional relaxed the atoms and the lattice itself, and went on downhill wherever a vibration at Γ was unstable, alone or with a strain, whose stiffness was taken from the learned potential. So only distortions with this cell's period were tried. Each other phase has its own search and relaxations, in a cell and on a k-mesh of its own. HSE06's energies are for the r²SCAN+rVV10 structures, as PBEsol's on a fine k-mesh plus the hybrid's change from it on a coarse one.", "definitions": "A formula unit is that of the undoped host, TiO₂, with its share of any added or missing atoms. Energies have no zero-point or thermal part, and no surfaces. A cell's framework is the bonds of the cations on Ti's sites, up to 1.3 times each one's mean length. The cell counts as its phase while it keeps most of the ideal framework's bonds, gains few others, and keeps roughly its shape, so it may be tilted, distorted, or rebuilt around a dopant. Coordinations are Hoppe's effective ones.", "known_errors": ["Against measurements, where the first method is judged by marks that were set beforehand.", "The enthalpy from undoped rutile to anatase, brookite and α-PbO₂-type TiO₂, in r²SCAN+rVV10, PBEsol, the LDA and HSE06: 3 changes are off by 169%, 287%, 240% and 305% of their mean size (mark 50%); the sign is right in 0, 0, 0 and 0 of 3 (mark 100%). That misses.", "Every method here puts undoped anatase, brookite and α-PbO₂-type TiO₂ below rutile, though all three are measured to lie above it.", "In four cases, finer k-meshes moved these energies by up to 1.5 meV per formula unit (6% of that difference), and HSE06's by up to 4 meV (1% of that one).", "A doped cell is one arrangement, and not an average over them. So the arrangement, and the cell's shape, can decide the sign of a change, and of a trend with the share.", "The learned potential slightly favours polar forms. Of the first 135 cells that were searched again from another seed, two ended lower, by 1 and 4 meV per formula unit. "], "the anatase phase's energy over the rutile one's, in meV per formula unit": {"r²SCAN+rVV10": -7.2, "PBEsol": -63.1, "LDA": -37.2, "HSE06": -93.9, "methods_agree_on_the_sign": "yes"}, "changes": {"from": "rutile TiO₂, stress-free", "the anatase phase's energy over the rutile one's, in meV per formula unit": {"r²SCAN+rVV10": -2.9, "PBEsol": -0.3, "LDA": -2.6, "HSE06": -2.6, "methods_agree_on_the_sign": "too close to tell"}}, "each_phase_in_r²SCAN+rVV10": {"rutile": {"space_group": "Cm", "a_b_c_A": [4.565, 4.627, 2.955], "volume_per_formula_unit_A3": 31.21, "mean_bond_A_and_coordination": {"Ti": [1.955, 5.9], "H": [1.027, 1.0]}, "framework's_bonds": {"ideal": 96, "lost": 0, "new": 0}, "largest_shift_from_an_ideal_site_A": 0.23, "HSE06_gap_eV": 3.47}, "anatase": {"space_group": "Pm", "a_b_c_A": [3.785, 3.772, 9.54], "volume_per_formula_unit_A3": 34.05, "mean_bond_A_and_coordination": {"Ti": [1.948, 5.9], "H": [1.026, 1.0]}, "framework's_bonds": {"ideal": 96, "lost": 0, "new": 0}, "largest_shift_from_an_ideal_site_A": 0.42, "HSE06_gap_eV": 3.4}}, "run_times": ["a search with the learned potential PET-MAD, 2 runs (49 atoms): 167 to 296 s each on 16 vCPUs (Intel Xeon).", "a search with the learned potential PET-MAD, 2 runs (49 atoms): 294 to 380 s each on 32 vCPUs (AMD EPYC).", "PBEsol relaxation in VASP, 5 runs (49 atoms): 279 to 1,240 s each on 32 vCPUs (AMD EPYC).", "PBEsol forces on displaced atoms in VASP, 22 runs (49 atoms): 1,009 to 3,133 s each on 32 vCPUs (AMD EPYC, Intel Xeon).", "r²SCAN+rVV10 relaxation in VASP, 4 runs (49 atoms): 1,541 to 1,933 s each on 32 vCPUs (AMD EPYC, Intel Xeon).", "PBEsol permittivity and Born charges by perturbation theory in VASP, 3 runs (49 atoms): 2,577 to 2,854 s each on 32 vCPUs (AMD EPYC, Intel Xeon).", "r²SCAN+rVV10 forces on displaced atoms in VASP, 13 runs (49 atoms): 928 to 3,255 s each on 32 vCPUs (AMD EPYC, Intel Xeon).", "r²SCAN+rVV10 relaxation under constant forces in VASP, 2 runs (49 atoms): 1,844 to 4,601 s each on 32 vCPUs (AMD EPYC, Intel Xeon).", "r²SCAN+rVV10 levels on a fine mesh in VASP (49 atoms): 1,469 s on 32 vCPUs (AMD EPYC).", "PBEsol relaxation under constant forces in VASP, 2 runs (49 atoms): 737 to 1,231 s each on 32 vCPUs (Intel Xeon).", "PBEsol levels on a fine mesh in VASP, 3 runs (49 atoms): 580 to 979 s each on 32 vCPUs (AMD EPYC).", "LDA relaxation in VASP, 2 runs (49 atoms): 526 to 860 s each on 32 vCPUs (AMD EPYC).", "LDA forces on displaced atoms in VASP, 6 runs (49 atoms): 373 to 2,086 s each on 32 vCPUs (AMD EPYC, Intel Xeon).", "LDA permittivity and Born charges by perturbation theory in VASP (49 atoms): 2,851 s on 32 vCPUs (AMD EPYC).", "LDA relaxation under constant forces in VASP (49 atoms): 715 s on 32 vCPUs (AMD EPYC).", "LDA levels on a fine mesh in VASP (49 atoms): 789 s on 32 vCPUs (Intel Xeon).", "HSE06 single point in VASP, 2 runs (49 atoms): 937 to 1,949 s each on 32 vCPUs (AMD EPYC, Intel Xeon).", "dielectric-dependent hybrid single point in VASP (49 atoms): 2,867 s on 32 vCPUs (AMD EPYC)."]}